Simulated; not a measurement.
{"formula": "HgSnBi2", "space_group": "R-3m", "property": "electric field gradients and quadrupole couplings", "method": {"name": "r²SCAN+rVV10", "program": "dft", "known_error": "In our tests on 74 crystals, 83 quadrupole couplings of various elements lay typically 10% from the measured ones, and within 25% four times in five, though small ones can be far off."}, "notes": ["Spin–orbit coupling is left out, which can move the gradients at and beside Hg, Sn and Bi. In our tests it moved some heavy elements' by next to nothing, and Bi's in Bi₂Se₃ by over half."], "caution": "Some of these results are doubtful; see the notes after them.", "values": {"sites": null}, "structure": {"cell": {"a": 4.378, "c": 21.464}, "sites": [["Hg", "3a", 0, 0, 0], ["Sn", "3b", 0, 0, 0.5], ["Bi", "6c", 0, 0, 0.2509]], "relaxed_in": "r²SCAN+rVV10", "starting_structure": "a calculated one from the Alexandria database"}, "ground_state": {"method": "r²SCAN+rVV10", "program": "dft", "energy_above_hull_meV_per_atom": 100, "magnetic_order": "none"}, "notes_on_the_results": {"notes": ["The gradients are for atoms at rest. Vzz is the tensor's principal value of largest size, in 10²¹ V/m², and η its asymmetry. C_Q is the size of eQVzz/h, for ²⁰⁹Bi, which has spin 9/2 and Q = −422 mb (arXiv:2503.19488). None is given as a value, since a gradient at Bi didn't settle.", "The gradient at Bi didn't settle, since its Vzz of about −1.67 changes by 0.48 on a coarser mesh of k-points.", "Vzz at other sites: Hg −0.06, Sn +0.17. Vzz at Sn is unsure, since it changes much with the k-points.", "At another element's site that isn't called unsure, a coarser mesh of k-points may change the gradient by up to a quarter, or by 0.04 × 10²¹ V/m² where it is small."]}, "run_times": {"this_property": ["r²SCAN+rVV10 single point with electric field gradients, 2 runs (4 atoms, 800 eV cutoff): 12 s (4,000 k-points) and 38 s (8,788 k-points) on 16 vCPUs (AMD EPYC)."]}}